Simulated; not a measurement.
{"formula": "ZrOTe", "space_group": "P4/nmm", "property": "point defect", "of": {"defect": "interstitial Te"}, "method": {"name": "HSE06 supercell at one k-point, with the atoms held where r²SCAN+rVV10 left them after a search in PBEsol, and corrected for its size", "program": "VASP 6.6.1, with our DFT code for the band gap and the permittivities, and pydefect 0.10.1 for the correction"}, "notes": ["Charges from +2 to −2 were calculated, in a supercell of 48 atoms whose images lie 10.3 Å apart. There, at one mean-value k-point, away from Γ, VASP relaxed 21 defect structures with PBEsol, and then, with r²SCAN+rVV10, the best at each charge that the defect held. A relaxation stops, often at its first step in the second functional, once it is predicted to gain under 4 meV more in the first or 8 meV in the second, and that gain is counted. One that runs out of steps may have up to 50 meV left. The size correction (after Kumagai and Oba) uses a static permittivity of 11 to 24 by axis.", "Only its likeliest places were calculated, so a lower one may have been missed. Only the nearest neighbours are listed, so longer bonds may be left out.", "A shallow level's depth isn't the hybrid's own, since the model takes its mass and permittivity from the study in r²SCAN.", "The remaining notes are on the crystal's structure and ground state.", "With spin–orbit coupling a gap in r²SCAN+rVV10 is usually too narrow, so it needn't be nearer the real one than the gap without."], "caution": "Some of these results are doubtful; see the notes after them.", "values": {"host_band_gap_eV": 1.29, "stable_charges": [2, 1, 0], "transition_levels": [{"charges": "+2/+1", "above_valence_band_eV": 1.12, "below_conduction_band_eV": 0.17, "kind": "shallow donor"}, {"charges": "+1/0", "above_valence_band_eV": 1.25, "below_conduction_band_eV": 0.04, "kind": "shallow donor"}]}, "structure": {"origin_choice": 2, "cell": {"a": 3.646, "c": 8.987}, "sites": [["Zr", "2c", 0.25, 0.25, 0.1334], ["O", "2a", 0.75, 0.25, 0], ["Te", "2c", 0.25, 0.25, 0.6818]], "relaxed_in": "r²SCAN+rVV10", "starting_structure": "a calculated one from the Alexandria database"}, "ground_state": {"method": "r²SCAN+rVV10", "program": "our DFT code", "energy_above_hull_meV_per_atom": 21, "magnetic_order": "none"}, "notes_on_the_results": {"notes": ["VASP then ran HSE06 on three of the defect's structures and on the perfect cell, with the atoms held. Those are the states that were stable in r²SCAN or might become so, and the hybrid hasn't tested any other charge. The valence-band top is the perfect cell's highest level, moved by r²SCAN's step from its k-point to the true top, and the gap of 1.3 eV is HSE06's by our DFT code. These values leave out spin–orbit coupling, which narrows the ground state's gap by 0.23 eV.", "As the Fermi level rises through the gap, the defect's charge goes from +2 to +1, then 0. (+2/+1) is shallow: no deeper state of its electron was found, and a hydrogen-like model with a calculated band mass of 1.1 free-electron masses binds it by roughly 0.17 eV. (+1/0) is shallow: no deeper state of its electron was found, and a hydrogen-like model with a calculated band mass of 1.1 free-electron masses binds it by roughly 0.042 eV. No negative state was found to be stable in the gap.", "Counting from the valence-band top, the study from r²SCAN+rVV10's energies, in the same gap, has (+2/+1) shallow, about 0.17 eV from the conduction-band bottom by a hydrogen-like model; (+1/0) shallow, about 0.042 eV from the conduction-band bottom by a hydrogen-like model.", "At a charge of +2, it has 4 Te at 2.87 to 3.42 Å, 2 Zr at 2.91 Å and 1 O at 3.29 Å, and one Te atom has moved 1.3 Å away from it.", "In HSE06 some of the charge is in a band at a charge of +1, so that state is left out.", "At a charge of +2 and 0 at least one starting structure didn't settle, or rearranged the whole cell, and is left out.", "These further numbers aren't settled. A state at a charge of +1 isn't counted, since some of the charge is in a band. If it is counted, then by HSE06's own states, at +2, +1 and 0, (+2/+1) lies 0.03 eV below the conduction-band bottom. The energy of so spread an electron depends on the cell. At its one k-point, the perfect crystal's lowest empty level lies 0.18 eV above the conduction-band bottom, and the electron gains up to 0.14 eV by exchange with itself.", "The remaining notes are on the crystal's structure and ground state.", "At its size, the gap in r²SCAN+rVV10 is typically 20 to 40% too narrow, by our tests, and can be under half the real one."], "on_the_method": {"known_error": "This sort of defect wasn't checked systematically, but donors' levels deeper than 0.1 eV were 0.3 eV from measured ones on average, and anion vacancies' 0.5 eV."}}, "run_times": {"this_property": ["Our DFT code, r²SCAN single point, 2 runs (6 atoms): 6 s (100 k-points) and 6 s (294 k-points) on 4 vCPUs (AMD EPYC).", "Our DFT code, r²SCAN single point with band energies, 2 runs (6 atoms, 196 k-points): 7 s (bands at 17 k-points) and 11 s (bands at 123 k-points) on 4 vCPUs (AMD EPYC).", "Our DFT code, HSE06 single point with band energies (6 atoms, 128 k-points, bands at 2 k-points): 37 s on 16 vCPUs (Intel Xeon).", "Our DFT code, r²SCAN single point with band energies (6 atoms, 144 k-points, bands at 4 k-points): 7 s on 4 vCPUs (Intel Xeon).", "Our DFT code, r²SCAN DFPT Γ-point phonons, permittivity and Born charges with their ground state (6 atoms, 196 k-points, 1,176-point k-mesh for the density and further k-points of its own for the field's response): 56 s on 16 vCPUs (Intel Xeon).", "pydefect, finite-size charge corrections, 17 runs: 2 to 3 s each on 4 vCPUs, summing to 39 s.", "Its runs, timed or not, include those on the perfect crystal, and the semilocal search for the defect's structures."]}}